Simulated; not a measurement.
{"formula": "Hf2Zr8MnSb5", "space_group": "I422", "property": "Mössbauer parameters", "of": {"nucleus": "121Sb"}, "method": {"name": "r²SCAN", "program": "dft", "known_error": "In our tests its isomer shifts missed 16 measured ones by 0.5 mm/s on average, and its quadrupole couplings missed 83 measured ones of various elements, three of them Sb's, by 10% in the median."}, "notes": ["The parameters are for atoms at rest. Velocities are for the γ ray of 37.13 keV. The coupling is eQVzz, for the ground level's tabulated quadrupole moment Q of −543 mb (Stone, IAEA, INDC(NDS)-0833, 2021). A site's number counts its element's sites in the structure's order.", "The hyperfine field rests on the calculated magnetic order, leaves out its orbital and dipolar parts, and isn't given as a value. At Sb in Pd₂MnSb it was 15% too large (Phys. Rev. C 13, OSTI 7362589).", "The isomer shift is against InSb, from the density at the nucleus by a straight line that is fitted to the measured shifts of 16 sites. In our tests that line put InSb itself at +0.47 mm/s, and not at zero. How well it ranks similar crystals hasn't been tested.", "Spin–orbit coupling is left out, which can move the gradients at and beside Hf and Sb. In our tests it moved some heavy elements' by next to nothing, and Bi's in Bi₂Se₃ by over half.", "The gradients are those of the magnetic state, whose order, uneven filling of the orbitals or slight distortion can give a site a gradient or an asymmetry that the structure's symmetry forbids.", "The remaining notes are on the crystal's structure and ground state.", "r²SCAN can give a metal moments that are too large, or that the real one lacks, and can choose the wrong order."], "values": {"sites": {"Sb1": {"isomer_shift_mm_per_s": 2.54, "quadrupole_coupling_mm_per_s": -1.53, "Vzz_1e21_V_per_m2": 3.49, "asymmetry": 0, "Vzz_axis": "along c (towards a neighbouring Mn)", "contact_hyperfine_field_T": null}, "Sb2": {"isomer_shift_mm_per_s": 2.31, "quadrupole_coupling_mm_per_s": -5.16, "Vzz_1e21_V_per_m2": 11.8, "asymmetry": 0.71, "Vzz_axis": "at 62° to its shortest bond (to Hf)", "contact_hyperfine_field_T": null}}, "mean_isomer_shift_mm_per_s": 2.35}, "structure": {"cell": {"a": 11.154, "c": 5.579}, "sites": [["Hf", "4c", 0, 0.5, 0], ["Zr", "16k", 0.0777, 0.2186, 0.2429], ["Mn", "2a", 0, 0, 0], ["Sb", "2b", 0, 0, 0.5], ["Sb", "8j", 0.162, 0.662, 0.25]], "relaxed_in": "r²SCAN", "starting_structure": "a calculated one, made by putting other elements into a structure from the Materials Project or the Crystallography Open Database and relaxing it with the learned potential PET-OMat"}, "ground_state": {"method": "r²SCAN", "program": "dft", "energy_above_hull_meV_per_atom": 5, "magnetic_order": "antiferromagnetic"}, "notes_on_the_results": {"notes": ["At Sb1 the calculation gives a contact hyperfine field of size 14.6 T.", "At Sb2 the calculation gives a contact hyperfine field of zero.", "By Löwdin's projections, Sb1's valence shell holds 1.45 s and 3.76 p electrons, of which the p orbital along the axis of Vzz holds 1.26 electrons, and the two across it 1.25 each on average; Sb2's valence shell holds 1.46 s and 3.73 p electrons, of which the p orbital along the axis of Vzz holds 1.21 electrons, and the two across it 1.26 each on average. These counts move charge from anions to cations, so they compare only between sites with like neighbours, and to about 0.03 electron. In our tests an imbalance of under 0.2 electron followed the gradient poorly. In a few test crystals an s electron was worth about −19 mm/s of shift, and a p electron +1."]}, "run_times": {"this_property": ["r²SCAN single point with electric field gradients, 2 runs (32 atoms, spin-polarised): 3.0 min (72 k-points) and 4.9 min (160 k-points) on 16 vCPUs (AMD EPYC).", "r²SCAN single point (32 atoms, 160 k-points, spin-polarised): 6.6 min on 16 vCPUs (AMD EPYC).", "Together these used 3.9 vCPU-hours."]}}